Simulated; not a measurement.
{"formula": "Ca4MgZnIn2", "space_group": "R-3m", "property": "orbital make-up of the electronic states", "method": {"name": "r²SCAN, with Löwdin's projections of the states", "program": "our DFT code", "known_error": "In our tests on 61 crystals, our DFT code and VASP agreed within 0.05 eV on a centre and 1 point on a share nine times in ten, but another choice of orbitals often changes a share by 10 to 60% of itself, and typically moves a centre by 0.1 eV, or by 0.3 for an early metal's d and 0.7 for a metal's p."}, "notes": ["Our DFT code projects the states on free atoms' orbitals, made orthogonal by Löwdin's method, and our own script averages over energy, so counts and shares are approximate.", "A shell's centre is the mean energy of the middle 80% of its filled states, over all its element's atoms, and its marks are the means around their 10% and 90% points. Its count includes its share of the bonds, so a formally empty shell has one too.", "In our tests against measurement (in arXiv:1505.05245 and arXiv:2007.11150), r²SCAN put the d states of Zn and Cd 1.6 to 3.2 eV too high.", "Energies are from the Fermi level, and states are counted down to −17 eV. A shell may have gaps between its marks, so its centre is a mean and needn't be a level. Weight in a distant band can pull a mark far out, and the centre too.", "Densities of states are of both spins, and are converged to about 5%, except beside narrow peaks and in dips. Those at the Fermi level are averaged over about 0.1 eV, so beside a steep edge they take in its tail.", "The rest of the states lies in shells that aren't named, such as most elements' outer s, or in no orbital, as between the atoms. Most metals' empty p shells aren't projected on, so their neighbours' counts and shares take in part of that weight.", "The empty d shell of Ca is projected on for the shares, and not for the counts.", "The d shell of Ca is wide enough to take in part of the neighbours' states, so its weight at the Fermi level can be too high.", "These states are calculated without spin–orbit coupling, which would split In 5p."], "structure": {"cell": {"a": 5.394, "c": 26.389}, "sites": [["Ca", "6c", 0, 0, 0.1295], ["Ca", "6c", 0, 0, 0.3804], ["Mg", "3a", 0, 0, 0], ["Zn", "3b", 0, 0, 0.5], ["In", "6c", 0, 0, 0.2552]], "relaxed_in": "r²SCAN", "starting_structure": "a calculated one from the Alexandria database"}, "values": {"filled_shells": {"Zn 3d": {"electrons_per_atom": 10.0, "centre_eV": -7.23, "lower_mark_eV": -7.3, "upper_mark_eV": -7.2}, "In 5s": {"electrons_per_atom": 1.6, "centre_eV": -5.24, "lower_mark_eV": -6.2, "upper_mark_eV": -2.9}, "In 5p": {"electrons_per_atom": 3.7, "centre_eV": -1.23, "lower_mark_eV": -3.2, "upper_mark_eV": -0.3}}, "states_at_the_fermi_level_per_eV_per_atom": 0.43, "mean_states_per_eV_per_atom_in_ranges_from_the_fermi_level": {"−1.5 to 0 eV": 0.65, "−0.3 to 0 eV": 0.51, "0 to 0.3 eV": 0.44, "0 to 1.5 eV": 0.43}, "shares_at_the_fermi_level_percent": {"Ca 3d": 42, "In 5p": 36, "In 5s": 1, "the rest": 21}, "states_at_the_fermi_level_per_eV_per_atom_of_its_element": {"Ca 3d": 0.36, "Zn 3d": 0.004, "In 5s": 0.013, "In 5p": 0.63}}, "ground_state": {"method": "r²SCAN", "program": "our DFT code", "energy_above_hull_meV_per_atom": 5, "magnetic_order": "none"}, "notes_on_the_results": {"notes": ["Within 1.5 eV of the Fermi level the density of states, per eV and atom and averaged over about 0.1 eV, is highest (1.04) at −0.85 eV. It stays above half of that from −1.23 to −0.18 eV. Within 1.5 eV of the Fermi level it is lowest (0.27) at +0.50 eV."]}, "run_times": {"this_property": ["Our DFT code, r²SCAN single point with density of states, 2 runs (8 atoms, 8×8×8 k-mesh, 14×14×14 k-mesh for the density of states): 23 to 24 s each on 16 vCPUs (AMD EPYC).", "Of these, the runs added for the analysis of the shells (methods run: r²SCAN) used 6.1 vCPU-minutes.", "Of these, the runs added for the analysis of the Fermi level (methods run: r²SCAN) used 6.4 vCPU-minutes.", "A calculation may also rest on runs that weren't added for it."]}}